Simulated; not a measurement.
{"formula": "Ba2LaGaSe5", "space_group": "P-1", "property": "Bader charges", "method": {"name": "r²SCAN+rVV10, with Bader's analysis of the density", "program": "our DFT code", "known_error": "In our tests on over 100 crystals, our DFT code's and VASP's mean charges of an element differed by 0.01 e in the median, and by about 0.3 e at most, in perchlorates, where our DFT code's match a calculation with all the electrons."}, "notes": ["Sites are numbered by element in the order of the structure's list, and are given only where an element's atoms differ by 0.05 e or more.", "A Bader charge is not an oxidation state: in a salt it's usually smaller, and in an alloy it also counts how the atoms share the space.", "Our own script averages the atoms' charges, and gives any maximum of the density on a bond between two like atoms of a non-metal or metalloid to those atoms.", "The remaining notes are on the crystal's structure and ground state.", "The gap in r²SCAN+rVV10 is typically 20 to 30% too narrow, by our tests."], "caution": "The crystal's structure or ground state is in some doubt; see the notes after the results.", "values": {"mean_charges_e": {"Ba": 1.48, "La": 1.84, "Ga": 1.0, "Se": -1.16}, "charges_of_unlike_sites_e": {"Se1": -1.08, "Se2": -1.29, "Se3": -1.17, "Se4": -1.13, "Se5": -1.13}, "mean_basin_volumes_Å3": {"Ba": 27.5, "La": 22.1, "Ga": 13.8, "Se": 36.6}}, "structure": {"cell": {"a": 7.316, "b": 8.922, "c": 9.604, "alpha": 103.99, "beta": 102.88, "gamma": 107.94}, "sites": [["Ba", "2i", 0.1353, 0.4789, 0.2997], ["Ba", "2i", 0.1652, 0.9931, 0.298], ["La", "2i", 0.4962, 0.2338, 0.9959], ["Ga", "2i", 0.3006, 0.3687, 0.6837], ["Se", "2i", 0.0154, 0.7641, 0.51], ["Se", "2i", 0.1899, 0.9046, 0.9431], ["Se", "2i", 0.1958, 0.4018, 0.9154], ["Se", "2i", 0.479, 0.6437, 0.6794], ["Se", "2i", 0.488, 0.1878, 0.6737]], "relaxed_in": "r²SCAN+rVV10", "starting_structure": "a guess, made by putting other elements into another crystal's structure, and relaxing or resizing it with learned potentials"}, "ground_state": {"method": "r²SCAN+rVV10", "program": "our DFT code", "energy_above_hull_meV_per_atom": 8, "magnetic_order": "none"}, "notes_on_the_results": {"notes": ["The remaining notes are on the crystal's structure and ground state.", "The crystal lies 8 meV per atom above another structure of this formula, one from OQMD in space group Pnma."]}, "run_times": {"this_property": ["Our DFT code, r²SCAN+rVV10 single point with Bader charges (18 atoms, 80 k-points): 30 s on 16 vCPUs (AMD EPYC)."]}}